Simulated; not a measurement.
{"formula": "La2FeCoSi2", "space_group": "P-4m2", "property": "magnetic moments under pressure", "method": {"name": "r²SCAN, from cells of slightly less and more volume with the shape and atoms relaxed, at 0 K", "program": "dft", "known_error": "In our tests of r²SCAN on three strongly magnetic metals, the net moment's fall with pressure was within 12% of the measured one in two of them, but three times too small in YFe₂, and in 29 crystals whose d ln m/d ln V was 1 or more, another meta-GGA found no magnetic order in half, and typically differed by a factor of two in the rest."}, "notes": ["The remaining notes are on the crystal's structure and ground state.", "r²SCAN puts the magnetic metals Cr, Fe and Co too low in energy beside many of their compounds, so one that has been made can seem unstable, most of all where that element is among its competing phases.", "r²SCAN can give a metal moments that are too large, or that the real one lacks, and can choose the wrong order."], "values": {"log_moment_slope_with_log_volume": 1.37, "hydrostatic_bulk_modulus_GPa": 43.4}, "structure": {"cell": {"a": 4.076, "c": 7.288}, "sites": [["La", "2g", 0, 0.5, 0.3077], ["Fe", "1a", 0, 0, 0], ["Co", "1b", 0.5, 0.5, 0], ["Si", "2g", 0, 0.5, 0.8418]], "relaxed_in": "r²SCAN", "starting_structure": "a calculated one from the Open Quantum Materials Database"}, "ground_state": {"method": "r²SCAN", "program": "dft", "energy_above_hull_meV_per_atom": 59, "magnetic_order": "ferrimagnetic", "kind_of_order_is_decided_in_this_method": false}, "notes_on_the_results": {"notes": ["With 2% less and more volume (steps of 0.02 in ln V), and the shape and atoms relaxed, in the same magnetic order, the pressure changes by +0.96 and −0.78 GPa, which is a bulk modulus of 43.4 GPa. Each 1% of volume changes a by 0.11% and c by 0.77%.", "The integral of the spin density's size, which is 0.45 μB per atom, changes by −2.80% when squeezed and by +2.68% when stretched, so d ln m/d ln V is 1.37. The net moment changes by −0.031 and +0.024 μB per formula unit."]}, "run_times": {"this_property": ["r²SCAN relaxation in a fixed cell, 7 runs (6 atoms, 720 k-points, spin-polarised): from 14 s (1 step) to 29 s (4 steps) on 16 vCPUs (AMD EPYC), summing to 2.2 min."]}}